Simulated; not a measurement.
{"formula": "Na2CeMgTe4", "space_group": "P2/m", "property": "relaxed structure and formation energy", "method": {"name": "r²SCAN+rVV10", "program": "dft", "known_error": "On compounds with a large volume per atom in our tests, it missed measured formation enthalpies by 0.06 eV per atom and volumes by 1.7% on average. Its competing phases and elements may have used any of our builds. Put on one zero, their energies agreed within 0.13 meV per atom in nine of ten, but about one magnetic run in fifty ended in another state."}, "notes": ["A learned potential took the relaxation's first steps, and DFT finished it. No distortion of lower symmetry was looked for, except any that an order of spins or orbitals brings, so the crystal may be unstable against one.", "The values with spin–orbit coupling rest on a further run, with no atom moved. All the others leave it out.", "The hull is built from a list of measured and predicted phases of these elements, in the same method. Most of those were relaxed by a learned potential and then loosely by DFT, which in a few left the potential's cell as it was.", "A label such as Na1 counts that element's sites, in the structure's order.", "The formation energy is relative to bcc Na, fcc Ce, hcp Mg and trigonal Te.", "Our list of phases has no other structure of this formula, so none was compared.", "r²SCAN leaves the 4f electron of trivalent Ce at the Fermi level, which can make an insulator a metal. A partly filled 4f shell has several states in r²SCAN, and a calculation can end in one that is up to 0.1 eV per atom above the lowest.", "Without spin–orbit coupling, a narrow gap in r²SCAN+rVV10 of a compound of Sb, Te, Hg or Tl can be too wide as well as too narrow.", "With spin–orbit coupling a gap in r²SCAN+rVV10 is usually too narrow, so it needn't be nearer the real one than the gap without."], "caution": "Some of these results are doubtful; see the notes after them.", "structure": {"cell": {"a": 7.489, "b": 4.407, "c": 7.817, "beta": 109.04}, "sites": [["Na", "1a", 0, 0, 0], ["Na", "1e", 0.5, 0.5, 0], ["Ce", "1f", 0, 0.5, 0.5], ["Mg", "1g", 0.5, 0, 0.5], ["Te", "2m", 0.2495, 0, 0.7367], ["Te", "2n", 0.2648, 0.5, 0.2751]], "relaxed_in": "r²SCAN+rVV10", "before_relaxation": {"source": "a calculated one from the Alexandria database", "space_group": "P2/m", "cell": {"a": 7.55, "b": 4.441, "c": 7.935, "beta": 108.98}, "sites": [["Na", "1a", 0, 0, 0], ["Na", "1e", 0.5, 0.5, 0], ["Ce", "1f", 0, 0.5, 0.5], ["Mg", "1g", 0.5, 0, 0.5], ["Te", "2m", 0.2475, 0, 0.7339], ["Te", "2n", 0.2664, 0.5, 0.2784]]}}, "values": {"formation_energy_eV_per_atom": -1.213, "energy_above_hull_meV_per_atom": 48, "cohesive_energy_eV_per_atom": 3.52, "band_gap_eV": 0.66, "gap_is_direct": true, "least_direct_gap_eV": 0.66, "density_g_per_cm3": 4.91, "volume_Å3_per_atom": 30.49, "magnetic_order": "none", "formation_energy_with_spin_orbit_eV_per_atom": -1.214, "band_gap_with_spin_orbit_eV": 0.48, "least_direct_gap_with_spin_orbit_eV": 0.54, "dimensions_of_bonding": 3, "is_polar": false, "nearest_neighbours_Å": {"Mg–Te": 3.0, "Ce–Te": 3.05, "Na–Te": 3.18}, "neighbours": {"Na1": "6 Te (2 at 3.20 and 4 at 3.26 Å) [NaTe₆ octahedron, angles 85 to 95°]", "Na2": "6 Te (4 at 3.18 and 2 at 3.19 Å) [NaTe₆ octahedron, angles 84 to 96°]", "Ce": "6 Te (2 at 3.05 and 4 at 3.08 Å) [CeTe₆ octahedron]", "Mg": "6 Te (4 at 3.00 and 2 at 3.03 Å) [MgTe₆ octahedron, angles 86 to 94°]", "Te1": "1 Mg at 3.03 Å, 2 Ce at 3.08 Å and 3 Na (2 at 3.18 and 1 at 3.20 Å)", "Te2": "2 Mg at 3.00 Å, 1 Ce at 3.05 Å and 3 Na (1 at 3.19 and 2 at 3.26 Å)"}, "lowest_mixture_of_other_formulas": [{"formula": "NaCeTe2", "space_group": "Fd-3m", "share_of_atoms": 0.5, "formation_energy_eV_per_atom": -1.569, "structure_is_by_analogy": true}, {"formula": "Na2Mg2Te3", "space_group": "C2/c", "share_of_atoms": 0.375, "formation_energy_eV_per_atom": -1.078, "structure_is_by_analogy": true}, {"formula": "NaTe3", "space_group": "P-3c1", "share_of_atoms": 0.071, "formation_energy_eV_per_atom": -0.471, "structure_is_from": "the Materials Project"}, {"formula": "MgTe2", "space_group": "Pa-3", "share_of_atoms": 0.054, "formation_energy_eV_per_atom": -0.716, "structure_is_from": "the Materials Project"}], "energy_above_that_mixture_meV_per_atom": 48}, "notes_on_the_results": {"notes": ["With a gap as narrow as this crystal's, r²SCAN+rVV10 can put the wrong valley lowest, as it does in Ge.", "Through its 6 Te, Na1 shares edges with 6 Na, 4 Ce and 2 Mg, and corners with 6 Mg. Through its 6 Te, Na2 shares edges with 6 Na, 2 Ce and 4 Mg, and corners with 6 Ce. Through its 6 Te, Ce shares edges with 6 Na, 2 Ce and 4 Mg, and corners with 6 Na. Through its 6 Te, Mg shares edges with 6 Na, 4 Ce and 2 Mg, and corners with 6 Na.", "No moments survive from a start with parallel spins.", "The band gap is direct, at a point near k = (0, 0.04, 0). The conduction bands are as low at the zone-boundary point k = (0.5, 0, −0.5), to within 0.01 eV. Here k is in the reciprocal axes of the conventional cell.", "Its Ce comes out tetravalent, with no moment, which is doubtful in a compound without N, O, F or Cl: in our tests Ce was trivalent in all 30 such compounds that had a gap and a measured structure, though most of their formulas ask for that. So the real crystal, if it exists, may have moments on Ce, and then a narrower gap or none, whatever the method's usual error."]}, "run_times": {"relaxation_and_ground_state": ["The learned potential PET-MAD, first guess at the structure, which DFT may not use (8 atoms): 16 s on 4 vCPUs (AMD EPYC).", "r²SCAN+rVV10 single point, 4 runs (8 atoms): from 13 s (54 k-points) to 39 s (192 k-points) on 4 vCPUs (Intel Xeon), summing to 90 s.", "r²SCAN+rVV10 relaxation (8 atoms, 80 k-points, 5 steps): 11 s on 16 vCPUs (Intel Xeon).", "r²SCAN+rVV10 single point with band energies (8 atoms, 96 k-points, bands at 134 k-points): 16 s on 16 vCPUs (Intel Xeon).", "r²SCAN+rVV10 single point with band energies, 2 runs (8 atoms, 96 k-points): 16 s (bands at 8 k-points) and 17 s (bands at 20 k-points) on 4 vCPUs (Intel Xeon).", "r²SCAN+rVV10+SOC single point with band energies, 2 runs (8 atoms, 54 k-points): 13 s (bands at 14 k-points) and 27 s (with a search for the band edges over many further k-points) on 16 vCPUs.", "Together these used 27 vCPU-minutes."]}}